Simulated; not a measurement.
{"formula": "HgNiGe2O6", "space_group": "C2/c", "property": "Bader charges", "method": {"name": "r²SCAN+U (U = 2.4 eV on Ni), with Bader's analysis of the density", "program": "our DFT code", "known_error": "In our tests on over 100 crystals, our DFT code's and VASP's mean charges of an element differed by 0.01 e in the median, and by about 0.3 e at most, in perchlorates, where our DFT code's match a calculation with all the electrons."}, "notes": ["Sites are numbered by element in the order of the structure's list, and are given only where an element's atoms differ by 0.05 e or more.", "A Bader charge is not an oxidation state: in a salt it's usually smaller, and in an alloy it also counts how the atoms share the space.", "Our own script averages the atoms' charges, and gives any maximum of the density on a bond between two like atoms of a non-metal or metalloid to those atoms.", "The values leave out spin–orbit coupling.", "The remaining notes are on the crystal's structure and ground state.", "In our tests on oxides of divalent Mn or Ni, the gap in r²SCAN with a U was mostly too narrow, by up to 1.8 eV.", "r²SCAN+U can choose the wrong magnetic order, or give one to a crystal that really has none."], "values": {"mean_charges_e": {"Hg": 1.13, "Ni": 1.4, "Ge": 2.47, "O": -1.24}, "charges_of_unlike_sites_e": {"O1": -1.25, "O2": -1.19, "O3": -1.29}, "mean_basin_volumes_Å3": {"Hg": 17.8, "Ni": 9.1, "Ge": 7.8, "O": 13.3}}, "structure": {"cell": {"a": 10.143, "b": 9.274, "c": 5.479, "beta": 108.16}, "sites": [["Hg", "4e", 0, 0.2178, 0.25], ["Ni", "4e", 0, 0.5888, 0.25], ["Ge", "8f", 0.2065, 0.0889, 0.7672], ["O", "8f", 0.1139, 0.425, 0.1263], ["O", "8f", 0.1278, 0.2527, 0.647], ["O", "8f", 0.1383, 0.0373, 0.0143]], "relaxed_in": "r²SCAN+U (U = 2.4 eV on Ni)", "starting_structure": "a calculated one from the Alexandria database"}, "ground_state": {"method": "r²SCAN+U", "program": "our DFT code", "energy_above_hull_meV_per_atom": 30, "magnetic_order": "antiferromagnetic"}, "run_times": {"this_property": ["Our DFT code, r²SCAN+U single point with Bader charges (20 atoms, 168 k-points, spin-polarised): 92 s on 16 vCPUs (Intel Xeon)."]}}